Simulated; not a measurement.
{"property": "how strain changes a hop's barrier", "host": "rutile SnO2", "formula": "SnO2", "defect": "an interstitial vanadium", "symbol": "V_i", "method": "Plane-wave PAW DFT, in a supercell of 120 sites with one k-point away from Γ, Gaussian smearing of 0.01 eV and no symmetry, at 0 K and without vibrations, dispersion or spin–orbit coupling. The starts are the lowest form and the highest saddle of the lowest path for long-range travel that a search with elastic bands had found in r²SCAN, without strain and with an older build. r²SCAN relaxed the atoms to 0.005 eV/Å without strain, and to 0.01 at each strain of the series. The saddle, to twice those forces, came from a minimum-mode search that tested its curvature and order once but not its ends, and was mostly followed by relaxations across that mode and our own Newton steps along it. HSE06 and PBEsol each moved the atoms again, without strain. Each method has its own lattice and elastic constants, and its cutoff's middle is 570 eV in r²SCAN, 510 eV in HSE06 and 510 eV in PBEsol. Each relaxed cell was searched for lower electronic states, with an open shell's net spin held. A strained one starts from the unstrained structure and magnetic order, so another form may come lower under strain. Dipoles come from the stress less the perfect supercell's, averaged over the defect's own symmetry. Charged formation energies have Kumagai and Oba's correction, with r²SCAN's static permittivity and its slope in the strain. Their dipoles take the band edge's own slope, in place of the program's estimated offset. A barrier is a plain difference of energies.", "known_error": "This kind missed its check against measurements. The main methods missed five measured migration volumes, all small, by 93% of their mean size on average. Only one was in a host with a gap, germanium, where r²SCAN has the right sign but over twice the size. No saddle's anisotropy was checked. A migration volume can depend on the supercell's size, mostly in oxides and Ge. In r²SCAN a larger supercell changed 13 of 77 migration volumes by over 10% and 0.5 Å³, with a median of 19% among those. Ten of them were among the 32 in oxides, and two among the five in Ge.", "definitions": "Strain and stress are positive in tension. The conventional cell's a lies along x and its b in the plane of x and y, and tensors are listed as xx, yy, zz, yz, xz and xy. The elastic dipole is minus the formation energy's slope in the strain, with the atoms' chemical potentials fixed. The relaxation volume is that energy's slope in the pressure, where 1 Å³ is 6.24 meV/GPa. It's the crystal's change of volume at a fixed number of sites. An atom's listed neighbours are only its nearest, and may leave out bonds that are over about a tenth longer. A charged defect's values depend on where its electrons go, and have the Fermi level tied to the valence band's top unless they name the conduction band. Where a strain splits either edge, dipoles and slopes take its mean. The barrier is the saddle's energy over the lowest form's, which needn't lie beside it, and leaves out the defect's formation. The migration dipole is the saddle's less the mean over the lowest form's orientations, and a positive migration volume means that pressure raises the barrier. Under biaxial strain the crystal is a film on the named plane with a free face, and under uniaxial stress a bar along the named direction with free sides, both by linear elasticity. Slopes are for the printed orientation under each equivalent plane or direction. The series takes at each sign the one that lowers the energy most, as if the defect could turn, and does so for the form and the saddle separately, so it gives the easiest copy of this hop, which needn't be enough for long-range travel. The barrier's slopes hold only while a strain splits the lowest form's orientations by less than kT.", "notes": ["The search for this path had a higher r²SCAN barrier in a larger supercell, so the barrier here, and any rate from it, probably depends on the cell's size.", "This charge needn't be the stable one at a given Fermi level.", "Without strain, one such path runs only along one line, or any equivalent one, and the search found none as low that spreads further.", "All the methods share a supercell and k-point that needn't have the host's symmetry. Where an unpaired electron has nearly equal orbitals to choose from, that can pick one or turn the dipole.", "In r²SCAN the correction for the charge's images gives +4 Å³ of the relaxation volume of the lowest form, which is less sure for that."], "host_crystal": {"space_group": "P4_2/mnm", "a_b_c_Å": {"r²SCAN": [4.76, 4.76, 3.201], "HSE06": [4.755, 4.755, 3.188], "PBEsol": [4.769, 4.769, 3.212]}, "volume_per_atom_Å3": {"r²SCAN": 12.08, "HSE06": 12.01, "PBEsol": 12.18}, "bulk_modulus_GPa": {"r²SCAN": 203, "HSE06": 206, "PBEsol": 187}, "elastic_constants_in_r²SCAN_GPa": {"C11": 255, "C12": 174, "C13": 152, "C33": 437, "C44": 100, "C66": 205}, "band_gap_eV": {"r²SCAN": 1.78, "HSE06": 2.94, "PBEsol": 0.92}, "gap_under_pressure_meV_per_GPa": {"r²SCAN": 53.5, "HSE06": 55.0, "PBEsol": 53.6}}, "lowest_form": {"charge": 4, "net_spin_μB": 1, "structure_in_r²SCAN": {"point_group_within_0.04_Å": "2/m", "in_words": "One V lies between the sites, with 2 O at 1.80 Å and 4 O at 2.03 Å. The host's other largest moves are Sn by 0.41 Å, Sn by 0.41 Å, O by 0.33 Å and O by 0.33 Å. The largest moments, in μB, are 0.93 on V.", "nearest_atoms_Å": ["V 0.00 0.00 0.00", "O -0.97 -1.52 0.00", "O 0.97 1.52 0.00", "O -1.28 0.77 -1.37", "O 1.28 -0.77 1.37", "O 1.28 -0.77 -1.37", "O -1.28 0.77 1.37", "Sn 2.79 -0.01 0.00", "Sn -2.79 0.01 0.00"]}, "Bader_charges_and_volumes_in_r²SCAN": "V +2.15 e and 6.7 Å³; the perfect host's O -1.31 e and 13.2 Å³; the perfect host's Sn +2.63 e and 9.9 Å³", "elastic_dipole_eV": {"r²SCAN": [10.8, 20.0, 11.7, 0.0, 0.0, -2.1], "HSE06": [11.8, 20.6, 11.3, 0.0, 0.0, -2.0], "PBEsol": [9.1, 17.9, 10.8, 0.0, 0.0, -2.3]}, "relaxation_volume_Å3": {"r²SCAN": 11.6, "HSE06": 12.0, "PBEsol": 11.2}, "relaxation_volume_with_the_Fermi_level_at_the_conduction_band_Å3": {"r²SCAN": 45.9, "HSE06": 47.2, "PBEsol": 45.6}}, "saddle": {"charge": 4, "net_spin_μB": 1, "structure_in_r²SCAN": {"point_group_within_0.04_Å": "-4", "in_words": "One V lies between the sites, with 4 O at 1.80 Å. The host's other largest moves are Sn by 0.39 Å, Sn by 0.39 Å, Sn by 0.39 Å and Sn by 0.39 Å. The largest moments, in μB, are 0.92 on V.", "nearest_atoms_Å": ["V 0.00 0.00 0.00", "O -1.41 0.87 0.71", "O 0.87 1.41 -0.71", "O 1.41 -0.87 0.71", "O -0.87 -1.41 -0.71", "Sn 0.00 2.76 0.87", "Sn 2.76 0.00 -0.87", "Sn 0.00 -2.76 0.87", "Sn -2.76 0.00 -0.87"]}, "Bader_charges_and_volumes_in_r²SCAN": "V +2.07 e and 7.5 Å³", "elastic_dipole_eV": {"r²SCAN": [19.7, 19.7, 15.0, 0.0, 0.0, 0.0], "HSE06": [20.8, 20.8, 14.9, 0.0, 0.0, 0.0], "PBEsol": [17.9, 17.9, 14.4, 0.0, 0.0, 0.0]}, "relaxation_volume_Å3": {"r²SCAN": 14.9, "HSE06": 15.4, "PBEsol": 14.9}, "relaxation_volume_with_the_Fermi_level_at_the_conduction_band_Å3": {"r²SCAN": 49.2, "HSE06": 50.6, "PBEsol": 49.2}}, "hop": {"largest_moves_between_its_ends": "V by (0.0, 0.0, -1.6) Å", "barrier_eV": {"r²SCAN": 0.59, "HSE06": 0.6, "PBEsol": 0.53}, "migration_dipole_eV": {"r²SCAN": [4.3, 4.3, 3.2, 0.0, 0.0, 0.0], "HSE06": [4.6, 4.6, 3.5, 0.0, 0.0, 0.0], "PBEsol": [4.4, 4.4, 3.5, 0.0, 0.0, 0.0]}, "migration_volume_Å3": {"r²SCAN": 3.2, "HSE06": 3.4, "PBEsol": 3.7}, "slopes_of_the_barrier": {"meV_per_%_of_biaxial_strain": {"(0 0 1)": {"r²SCAN": -63, "HSE06": -67, "PBEsol": -64}}, "meV_per_%_of_strain_under_uniaxial_stress": {"[1 0 0], [0 1 0]": {"r²SCAN": -13, "HSE06": -14, "PBEsol": -12}}}, "classical_rates_with_an_assumed_prefactor_of_1e13_per_s": {"at_400_°C": {"log10_of_hops_per_s": {"r²SCAN": 8.6, "HSE06": 8.5, "PBEsol": 9.1}, "factor_at_1_GPa_of_pressure": {"r²SCAN": 0.71, "HSE06": 0.69, "PBEsol": 0.67}, "range_of_the_methods_in_decades": 0.5}}}, "agreement_of_the_methods": "Each of the defect's volumes and slopes has 3 methods. Of the 7 that aren't close to zero, they agree on every sign, and their range is a median 6% of the largest size.", "series_in_r²SCAN": {"hydrostatic_pressure": {"volume_change_%": [-1.5, 0.0, 1.5], "pressure_GPa": [3.18, 0.0, -2.92], "lowest_form": {"mean_distance_from_V_to_its_2_nearest_O_Å": [1.803, 1.805, 1.806]}, "saddle": {"mean_distance_from_V_to_its_4_nearest_O_Å": [1.799, 1.801, 1.803]}, "barrier_eV": [0.649, 0.588, 0.526]}, "biaxial_strain_on_(0 0 1)": {"strain_%": [-2.0, -1.0, 0.0, 1.0, 2.0], "stress_GPa": [-6.9, -3.34, 0.0, 3.11, 6.0], "volume_change_per_unit_strain": 1.31, "lowest_form": {"mean_distance_from_V_to_its_2_nearest_O_Å": [1.803, 1.803, 1.805, 1.807, 1.81]}, "saddle": {"mean_distance_from_V_to_its_4_nearest_O_Å": [1.794, 1.797, 1.801, 1.805, 1.809]}, "barrier_eV": [0.708, 0.65, 0.588, 0.523, 0.455]}, "uniaxial_stress_along_[1 0 0]_unless_another_is_named": {"strain_%": [-1.0, 0.0, 1.0], "stress_GPa": [-1.27, 0.0, 1.29], "volume_change_per_unit_strain": 0.26, "lowest_form": {"direction": ["[1 0 0]", null, "[0 1 0]"], "mean_distance_from_V_to_its_2_nearest_O_Å": [1.808, 1.805, 1.809]}, "saddle": {"mean_distance_from_V_to_its_4_nearest_O_Å": [1.8, 1.801, 1.802]}, "barrier_eV": [0.676, 0.588, 0.65]}}, "run_times": ["r²SCAN relaxation and search for lower states of the perfect supercell, in the DFT code (120 atoms): 69 s on 8 vCPUs (AMD EPYC).", "r²SCAN relaxation and search for lower states, in the DFT code (121 atoms): 262 s on 8 vCPUs (AMD EPYC 9755).", "r²SCAN relaxations and searches for lower states under strain of the perfect supercell, in the DFT code, 4 runs (120 atoms): 148 to 257 s each on 8 vCPUs (AMD EPYC, Intel Xeon).", "r²SCAN relaxations and searches for lower states under strain, in the DFT code (121 atoms): 1,983 s on 8 vCPUs (AMD EPYC 9755).", "r²SCAN saddle search and search for lower states, in the DFT code (121 atoms): 1,733 s on 8 vCPUs (AMD EPYC 9755).", "r²SCAN saddle searches and searches for lower states under strain, in the DFT code (121 atoms): 2,377 s on 8 vCPUs (AMD EPYC 9755).", "HSE06 relaxation and search for lower states of the perfect supercell, in the DFT code (120 atoms): 27 s on one H200.", "HSE06 relaxation and search for lower states, in the DFT code (121 atoms): 32 s on one H100.", "HSE06 saddle search and search for lower states, in the DFT code (121 atoms): 30 s on one H100.", "PBEsol relaxation and search for lower states of the perfect supercell, in the DFT code (120 atoms): 44 s on 8 vCPUs (AMD EPYC).", "PBEsol relaxation and search for lower states, in the DFT code (121 atoms): 142 s on 8 vCPUs (AMD EPYC 9755).", "PBEsol saddle search and search for lower states, in the DFT code (121 atoms): 147 s on 8 vCPUs (AMD EPYC 9755)."]}